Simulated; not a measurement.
{"formula": "K3V(O2)4", "space_group": "I-42m", "property": "elastic stiffness", "method": {"name": "r²SCAN, from the stresses under strains of about 1% with the atoms relaxed, at 0 K", "program": "dft", "known_error": "In our tests of r²SCAN on semiconductors and insulators without moments, the bulk modulus was typically 6% from the measured one (167 crystals), and the shear modulus 4%, mostly too high (57)."}, "notes": ["The constants are the independent ones, in Voigt's notation, with x along a and y in the plane of a and b.", "The first three moduli are a polycrystal's, as Hill's means of Reuss's and Voigt's bounds, and they give the sound speeds and the Debye temperature. The hydrostatic bulk modulus is a single crystal's, in the limit of zero pressure. The minimum conductivity is Cahill's estimate of what vibrations alone would carry in the same solid fully disordered, at high temperature, and isn't the crystal's.", "An elastically stable crystal can still have unstable vibrations.", "The remaining notes are on the crystal's structure and ground state.", "The gap in r²SCAN is typically 20 to 30% too narrow, by our tests."], "structure": {"cell": {"a": 6.703, "c": 7.592}, "sites": [["K", "2a", 0, 0, 0], ["K", "4d", 0, 0.5, 0.25], ["V", "2b", 0, 0, 0.5], ["O", "8i", 0.135, 0.135, 0.3162], ["O", "8i", 0.2043, 0.2043, 0.4866]], "relaxed_in": "r²SCAN", "starting_structure": "a calculated one from the Materials Cloud three-dimensional crystals database, as copied in the data set Massive Atomic Diversity"}, "values": {"bulk_modulus_GPa": 39.9, "shear_modulus_GPa": 19.9, "young_modulus_GPa": 51.1, "poisson_ratio": 0.29, "elastically_stable": true, "elastic_constants_GPa": {"C11": 90.0, "C12": 27.0, "C13": 18.8, "C33": 59.4, "C44": 15.0, "C66": 16.3}, "density_g_per_cm3": 2.88, "hydrostatic_bulk_modulus_GPa": 38.9, "bulk_modulus_bounds_GPa": [38.9, 41.0], "shear_modulus_bounds_GPa": [18.8, 20.9], "universal_anisotropy_index": 0.62, "bulk_over_shear_modulus": 2.01, "young_moduli_along_x_y_z_GPa": [78.8, 78.8, 53.4], "linear_compressibilities_along_x_y_z_per_TPa": [6.5, 6.5, 12.7], "longitudinal_sound_speed_km_per_s": 4.8, "transverse_sound_speed_km_per_s": 2.62, "mean_sound_speed_km_per_s": 2.93, "debye_temperature_K": 360, "minimum_lattice_thermal_conductivity_W_per_m_K": 0.95}, "ground_state": {"method": "r²SCAN", "program": "dft", "energy_above_hull_meV_per_atom": 159, "magnetic_order": "none"}, "run_times": {"this_property": ["r²SCAN relaxation in a fixed cell for the elastic constants, 4 runs (12 atoms, 5×5×5 k-mesh): from 12 s (7 steps) to 17 s (6 steps) on 16 vCPUs (AMD EPYC), summing to 57 s.", "r²SCAN relaxation in a fixed cell for the elastic constants (12 atoms, 5×5×5 k-mesh, 1 step): 11 s on 4 vCPUs (AMD EPYC).", "Together these used 16 vCPU-minutes."]}}